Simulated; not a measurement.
{"formula": "Ag3Rh2NpS6", "space_group": "C2/m", "property": "refractive index and optical absorption", "method": {"name": "r²SCAN by independent particles, moved to HSE06's gap, without excitons, local fields, phonons or spin–orbit coupling", "program": "dft", "known_error": "We have no test on magnets, and in our tests on 54 other crystals with direct gaps over 1.2 eV, it missed the refractive index measured below the gap by 3% on average."}, "notes": ["Spin–orbit coupling, which is left out, splits a partly filled f shell, and may change the gap and this spectrum markedly.", "The onsets share the error of HSE06's gap. We have no test on such magnets, and in our tests on four magnetic dioxides of actinides HSE06 missed the measured gap by 0.3 eV on average.", "The remaining notes are on the crystal's structure and ground state.", "A partly filled 5f shell has several states in r²SCAN, and a calculation can end in one that is up to 0.1 eV per atom above the lowest, with another gap and another ranking of the magnetic orders.", "The ground state's moments on neptunium are the spins alone, without the orbital moments that spin–orbit coupling brings. The real moments on neptunium, and their order, may be quite different, or they may vanish.", "r²SCAN puts the filled 5f levels of neptunium too high and the empty ones too low, so the real gap may be much wider than r²SCAN's.", "The ground state's band edges weren't searched for again with spin–orbit coupling, so its gap with that may be too wide. The ground state's two gaps alone don't show whether spin–orbit coupling has inverted the bands.", "r²SCAN can choose the wrong magnetic order, or give one to a crystal that really has none."], "caution": "Some of these results are doubtful; see the notes after them.", "structure": {"cell": {"a": 6.201, "b": 10.724, "c": 6.841, "beta": 105.2}, "sites": [["Ag", "2a", 0, 0, 0], ["Ag", "4g", 0, 0.3508, 0], ["Rh", "4h", 0, 0.1669, 0.5], ["Np", "2d", 0, 0.5, 0.5], ["S", "4i", 0.1862, 0, 0.7176], ["S", "8j", 0.2505, 0.3101, 0.7171]], "relaxed_in": "r²SCAN", "starting_structure": "a calculated one from the Alexandria database"}, "values": {"refractive_index_at_long_wavelengths": 3.86, "electronic_permittivity": 14.9, "refractive_index_at_589_nm": 3.73, "refractive_index_at_589_nm_by_polarisation": {"along b": 3.53, "at 35° from c": 3.77, "at 20° from a": 3.87}, "birefringence_at_long_wavelengths": 0.464, "birefringence_at_589_nm": 0.334, "abbe_number": null, "onset_of_direct_absorption_at_1_per_μm_eV": 1.13, "onset_above_band_gap_eV": 0.23, "onset_of_direct_absorption_at_10_per_μm_eV": 1.31, "direct_absorption_at_589_nm_per_μm": 23, "efficiency_of_an_ideal_solar_cell_0.5_μm_thick_by_direct_absorption_percent": 24.0}, "ground_state": {"method": "r²SCAN", "program": "dft", "energy_above_hull_meV_per_atom": 51, "magnetic_order": "antiferromagnetic"}, "notes_on_the_results": {"notes": ["Every transition is moved up by 0.78 eV, which makes the least direct gap 1.10 eV, as in HSE06. The band gap in HSE06 is 0.90 eV, and without phonons nothing is absorbed between the two.", "The transition across r²SCAN's least direct gap is weak: its Kane energy 2|p|²/m is 0.12 eV, as a mean over polarisations. The first transition at that point whose mean Kane energy is 1 eV or more lies 2.14 eV higher.", "Some polarisation reaches 1 per μm at 1.10 eV, and at 1.32 eV all of them do, a spread of 0.22 eV. The first polarisation lies nearly perpendicular to the bc plane and the last nearly perpendicular to the ab plane, 86° apart.", "Up to 8 eV, the mean ε₂, smoothed by 0.1 eV, has peaks of 12 at 1.5 eV and 18 at 3.3 eV.", "Light of 589 nm lies above the direct gap, so the index there is the real part of a complex one, which we haven't tested and which can change fast with the wavelength. The mean index rises by 0.4240 from 656 to 486 nm, for an Abbe number of 6.4, which doesn't count, since the crystal absorbs at or near those wavelengths.", "Sunlight (AM1.5G) offers 52.1 mA/cm² above the band gap of 0.90 eV, of which a film 500 nm thick on a mirror, with no reflection at its front, absorbs 42.7 by direct transitions. With only the radiative loss of a perfect absorber with that gap, a film's efficiency would be 24.0%. That is as uncertain as the absorption near the edge.", "The shift exceeds the gap that it corrects, so the strength of the absorption near the edge is uncertain. Where that absorption is strong, the index is uncertain too, even at long wavelengths. In a magnet one shift for all transitions is crude, and those within an ion's own shell, which colour many such crystals, are missing. With Np, spin–orbit coupling could lower the edge by anything from almost nothing to about 1.2 eV, and no value from this spectrum is corrected for that. If p, d or f levels of Np form a band edge, spin–orbit coupling mixes them, which can brighten a weak or forbidden transition, though not one that parity forbids, and can shrink the spread between polarisations. r²SCAN misplaces the f levels of Np, so the transitions from or to them are unreliable."]}, "run_times": {"this_property": ["HSE06 single point with band energies, 2 runs (24 atoms, 18 k-points, bands at 9 k-points, spin-polarised): 26 to 58 min each on 16 vCPUs (Intel Xeon).", "PBEsol+U single point, 2 runs (24 atoms, 8 k-points, spin-polarised): 30 to 57 s each on 4 vCPUs (Intel Xeon).", "PBEsol+U search for the lowest filling of the orbitals (24 atoms, 8 k-points, spin-polarised, light settings): 2.1 min on 4 vCPUs (Intel Xeon).", "r²SCAN single point with independent-particle optics, 2 runs (24 atoms, 224 k-points, spin-polarised): 3.1 min (1 k-point for the optics, 73 empty bands) and 1.7 h (131 empty bands, k·p interpolation between the k-points) on 16 vCPUs (Intel Xeon).", "Together these used 51 vCPU-hours."]}}